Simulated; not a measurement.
{"material": "amorphous SiO₂/largely crystalline HfO₂ with an oxide layer of 50% Gd and 50% Ge", "family": "dipole layers between amorphous silica and largely crystalline hafnia", "design": {"dopant": "Ge", "codopant": "Gd", "share": 50}, "added_cations_1e14_per_cm2": {"Gd": 3.63, "Ge": 3.63}, "method": "Learned potentials made this structure. NEP89 quenched the two films, and PET-MAD relaxed them, and then, with every mass set to 25 u, melted the middle of the stack at 5000 K, held it at 3200 K for 4.5 ps, cooled it to 1400 K in 9 ps and then to 100 K, and relaxed it. r²SCAN in VASP at 420 eV (PAW, Γ point, dipole correction) then relaxed it for up to 12 steps, towards 0.12 eV/Å. Atoms tagged 0 stayed where the potentials put them, and those tagged 2 moved as one body. A threshold shift is the vacuum step of a blank, which is the same stack with a layer of HfO₂, less this stack's. The learned potential is poor for open 4f shells, so it melted Y in place of Gd, and only the DFT relaxation tells the two apart. There Gd is trivalent, with its 4f electrons held in the core, so their levels are left out of the gap. Our DFT code has no PAW file of Eu, Gd or Yb with 4f in the core, so VASP calculated these cells. The undoped ones are our DFT code's.", "check_against_measurements": "This method missed its check: for six elements, differences between mean shifts were 0.32 V off, where 0.25 was allowed and predicting no change gives 0.44. That supports a large change's direction, and not its size. The other quantities are unchecked. Measured with Gd alone, in other stacks: about −0.35 V from a cap of unknown dose, though +0.11 V without the gate's silicon overlayer (Caraveo-Frescas et al., Applied Physics Letters, 2012). No measured shift was compared for Ge.", "limits": "There is no silicon channel, gate metal or fixed charge, and the layer was put at the interface by hand. The potentials have no explicit long-range electrostatics. PET-MAD's energies favour large dipoles more than r²SCAN's do, so it probably exaggerates differences between layers. The slab's free faces can set its gap. The melt's height is fixed by an assumed volume for each oxide, which the added thickness mostly repeats.", "note": "This is one small glass. Its step scatters from glass to glass by 0.6 to 1.2 V, depending on the layer, so only the mean of many is a prediction. A state's shares are of its weight inside VASP's PAW spheres, and another division would give other shares.", "zero_of_the_shifts": "The blank only adds HfO₂ to HfO₂, which should shift nothing, yet its vacuum step lies 0.26 ± 0.05 V from that of the stack with no layer, for an unknown cause. So the zero of these shifts is unsure by about that much, and those from the blank were mostly more negative than the measured ones.", "threshold_shift_of_all_cells_V": {"mean": -0.28, "standard_error": 0.069, "cells": 125, "mean_from_the_stack_with_no_layer": -0.024}, "r2SCAN": {"vacuum_step_hafnia_less_silica_eV": -0.377, "slab_gap_eV": 3.219, "highest_filled_state_shares": {"O": 0.9, "Si": 0.0, "Hf": 0.07, "Gd": 0.02, "Ge": 0.01}, "lowest_empty_state_shares": {"O": 0.05, "Si": 0.01, "Hf": 0.0, "Gd": 0.9, "Ge": 0.03}, "threshold_shift_V": -1.085, "largest_force_left_eV_per_angstrom": 0.253, "dopants": {"Gd": {"effective_coordination_number": 4.44, "oxygen_bond_angstrom": 2.265, "share_of_its_oxygens_on_Si": 0.56, "share_of_its_oxygens_on_Hf": 0.28}, "Ge": {"effective_coordination_number": 4.14, "oxygen_bond_angstrom": 1.78, "share_of_its_oxygens_on_Si": 0.36, "share_of_its_oxygens_on_Hf": 0.29}}, "Si_O_Si_bridges": 44, "oxygens_on_one_Si": 9, "O_O_bonds": 0}, "structure_from_the_learned_potentials": {"cell_angstrom": [10.5, 10.5, 29.0], "elements": "O Si O O O O O O O O O O O Si Si Si O O Si Si O O O O Si Si O Si Si O Si O Si O O O O Si O Si Si O O O Si O O O O O Si O O O O O O O Si O Si O Si O O Si Si Si Si O O O Hf O O Hf Hf O O O O O O O O O O O O Hf O O O Hf O Hf O O O O O O Hf O Hf O O Hf Hf Hf O O Hf O O O Hf Hf O O O O Hf O Hf Hf O Hf O Hf O Hf O O Hf Hf O O O Hf O O O Hf Gd O Ge O O Ge O O O O Gd O Ge O O O O O Gd Ge O Gd", "tags": "0110011100010000110011011111000110010011100000101001011000011110001100111112112222211121222111121121222111221121222211221121212211222112221112121111111111111111111111", "positions_angstrom": [[9.02, 7.674, 6.018], [0.174, 8.461, 14.184], [2.557, 7.583, 11.117], [6.569, 7.898, 8.628], [5.704, 0.952, 7.669], [3.594, 9.696, 12.328], [10.311, 7.546, 15.466], [2.646, 1.383, 10.007], [7.184, 9.766, 6.08], [5.627, 4.313, 5.452], [6.888, 3.154, 7.336], [1.726, 4.32, 11.309], [9.786, 10.264, 5.977], [10.114, 6.482, 6.356], [3.222, 9.884, 6.298], [6.782, 3.162, 5.708], [10.201, 9.978, 14.492], [0.963, 9.65, 11.851], [4.653, 4.762, 6.717], [9.652, 3.538, 5.992], [5.689, 6.025, 10.356], [0.198, 7.732, 10.283], [3.261, 10.345, 7.85], [5.647, 2.602, 9.735], [5.451, 5.453, 11.878], [1.744, 7.847, 9.676], [1.848, 9.412, 9.514], [9.993, 8.838, 11.358], [9.175, 4.836, 8.614], [6.327, 1.685, 5.218], [5.993, 0.391, 6.145], [7.098, 10.19, 9.882], [4.979, 10.465, 12.874], [0.166, 2.249, 5.851], [3.303, 5.57, 6.293], [9.835, 4.482, 12.542], [5.41, 5.811, 7.683], [2.508, 6.942, 6.71], [6.409, 9.87, 12.343], [5.864, 2.4, 11.317], [7.718, 8.825, 9.294], [2.224, 7.022, 8.302], [3.272, 8.268, 6.217], [9.987, 6.098, 7.948], [8.67, 9.215, 6.508], [1.891, 0.118, 5.676], [8.383, 8.018, 10.591], [4.352, 3.371, 7.554], [7.31, 1.705, 11.568], [10.084, 5.055, 5.545], [0.534, 0.724, 6.38], [9.746, 4.59, 10.11], [1.067, 7.062, 5.998], [1.428, 5.439, 13.634], [5.84, 3.873, 11.946], [8.748, 9.251, 8.13], [8.274, 3.358, 5.136], [9.363, 3.619, 7.575], [5.638, 2.512, 8.142], [2.904, 3.326, 13.425], [7.523, 0.105, 11.391], [6.541, 6.192, 12.822], [0.134, 3.798, 11.259], [4.597, 10.316, 5.578], [0.81, 0.624, 8.009], [6.348, 6.304, 8.883], [2.538, 4.77, 12.67], [2.29, 8.726, 12.265], [2.168, 0.381, 8.899], [7.698, 5.417, 8.878], [1.762, 8.253, 13.752], [3.903, 5.595, 12.356], [0.391, 7.575, 18.639], [3.86, 0.975, 20.085], [5.601, 8.87, 18.294], [2.055, 0.776, 23.431], [2.166, 10.275, 19.68], [9.26, 5.039, 14.986], [3.804, 7.175, 23.863], [3.804, 9.982, 23.804], [7.303, 9.984, 23.811], [7.306, 1.926, 23.862], [3.805, 4.733, 23.809], [4.97, 0.005, 14.44], [5.439, 6.372, 17.916], [10.424, 2.436, 13.945], [9.045, 4.78, 21.855], [5.63, 1.101, 18.153], [9.054, 7.501, 22.047], [9.054, 0.779, 23.434], [5.553, 10.028, 21.85], [5.617, 3.61, 18.248], [1.958, 8.816, 18.238], [5.541, 10.284, 19.765], [0.264, 6.142, 20.037], [2.055, 6.027, 23.436], [1.329, 3.879, 15.697], [2.03, 6.317, 18.186], [9.044, 10.028, 21.849], [7.328, 8.864, 20.168], [7.303, 4.735, 23.817], [5.554, 4.779, 21.854], [5.556, 0.778, 23.435], [7.27, 0.894, 20.148], [5.528, 5.021, 19.664], [3.784, 8.878, 20.123], [3.804, 1.923, 23.861], [0.306, 3.364, 22.335], [0.143, 2.304, 18.276], [2.068, 4.907, 19.696], [2.052, 4.775, 21.853], [7.334, 3.648, 20.224], [3.807, 8.613, 22.332], [2.056, 2.249, 22.044], [5.555, 7.5, 22.05], [2.052, 10.024, 21.848], [3.713, 7.616, 18.408], [9.113, 4.908, 19.711], [0.302, 9.983, 23.801], [0.306, 7.175, 23.861], [0.407, 0.866, 19.657], [0.39, 1.352, 16.562], [0.305, 8.612, 22.331], [0.29, 8.891, 20.217], [7.305, 3.369, 22.338], [9.044, 10.194, 19.707], [7.306, 7.177, 23.864], [3.806, 3.364, 22.335], [0.232, 3.61, 20.155], [7.264, 2.277, 18.684], [0.306, 1.924, 23.86], [9.053, 6.029, 23.438], [5.557, 2.251, 22.049], [3.833, 6.136, 19.897], [7.217, 7.694, 18.408], [5.556, 6.028, 23.439], [9.055, 2.252, 22.047], [0.304, 4.733, 23.806], [4.07, 4.979, 15.342], [3.885, 2.321, 18.45], [3.837, 3.654, 20.148], [2.055, 7.498, 22.046], [3.925, 8.137, 16.364], [7.304, 8.618, 22.335], [3.48, 10.438, 15.976], [7.386, 6.128, 19.639], [3.046, 3.598, 15.311], [8.971, 3.545, 18.194], [7.515, 7.041, 16.267], [9.134, 6.381, 16.104], [3.747, 2.306, 16.222], [9.076, 10.193, 11.583], [9.066, 8.665, 18.277], [0.212, 2.24, 11.196], [2.051, 1.488, 12.045], [9.577, 6.124, 17.773], [0.474, 1.041, 14.896], [8.832, 1.054, 18.214], [2.015, 3.342, 18.35], [2.101, 0.702, 14.325], [2.746, 0.678, 17.934], [4.76, 1.43, 12.066], [5.272, 6.623, 15.717], [0.206, 4.212, 14.316], [9.781, 7.92, 12.819], [8.533, 6.2, 11.964]]}, "structure_after_r2SCAN": {"cell_angstrom": [10.5, 10.5, 29.0], "elements": "O Si O O O O O O O O O O O Si Si Si O O Si Si O O O O Si Si O Si Si O Si O Si O O O O Si O Si Si O O O Si O O O O O Si O O O O O O O Si O Si O Si O O Si Si Si Si O O O Hf O O Hf Hf O O O O O O O O O O O O Hf O O O Hf O Hf O O O O O O Hf O Hf O O Hf Hf Hf O O Hf O O O Hf Hf O O O O Hf O Hf Hf O Hf O Hf O Hf O O Hf Hf O O O Hf O O O Hf Gd O Ge O O Ge O O O O Gd O Ge O O O O O Gd Ge O Gd", "tags": "0110011100010000110011011111000110010011100000101001011000011110001100111112112222211121222111121121222111221121222211221121212211222112221112121111111111111111111111", "positions_angstrom": [[9.02, 7.674, 6.018], [0.299, 8.516, 14.125], [2.616, 7.605, 11.08], [6.569, 7.898, 8.628], [5.704, 0.952, 7.669], [3.662, 9.765, 12.197], [10.567, 7.605, 15.439], [2.721, 1.414, 9.93], [7.184, 9.766, 6.08], [5.627, 4.313, 5.452], [6.888, 3.154, 7.336], [1.731, 4.267, 11.259], [9.786, 10.264, 5.977], [10.114, 6.482, 6.356], [3.222, 9.884, 6.298], [6.782, 3.162, 5.708], [10.211, 9.989, 14.433], [0.984, 9.632, 11.812], [4.653, 4.762, 6.717], [9.652, 3.538, 5.992], [5.729, 6.07, 10.38], [0.223, 7.722, 10.255], [3.261, 10.345, 7.85], [5.667, 2.654, 9.73], [5.451, 5.478, 11.877], [1.762, 7.849, 9.666], [1.858, 9.417, 9.504], [10.02, 8.811, 11.34], [9.175, 4.836, 8.614], [6.327, 1.685, 5.218], [5.993, 0.391, 6.145], [7.104, 10.164, 9.89], [5.013, 10.53, 12.85], [0.166, 2.249, 5.851], [3.303, 5.57, 6.293], [9.846, 4.398, 12.468], [5.41, 5.811, 7.683], [2.508, 6.942, 6.71], [6.471, 9.956, 12.375], [5.95, 2.452, 11.302], [7.736, 8.798, 9.312], [2.224, 7.022, 8.302], [3.272, 8.268, 6.217], [9.987, 6.098, 7.948], [8.67, 9.215, 6.508], [1.891, 0.118, 5.676], [8.408, 7.987, 10.615], [4.352, 3.371, 7.554], [7.393, 1.74, 11.502], [10.084, 5.055, 5.545], [0.534, 0.724, 6.38], [9.777, 4.555, 10.065], [1.067, 7.062, 5.998], [1.394, 5.488, 13.528], [5.982, 3.935, 11.93], [8.748, 9.251, 8.13], [8.274, 3.358, 5.136], [9.363, 3.619, 7.575], [5.638, 2.512, 8.142], [2.865, 3.37, 13.408], [7.574, 0.128, 11.372], [6.423, 6.246, 12.937], [0.142, 3.74, 11.18], [4.597, 10.316, 5.578], [0.81, 0.624, 8.009], [6.348, 6.304, 8.883], [2.516, 4.782, 12.614], [2.361, 8.787, 12.196], [2.168, 0.381, 8.899], [7.698, 5.417, 8.878], [1.892, 8.331, 13.708], [3.888, 5.554, 12.251], [0.64, 7.626, 18.367], [4.137, 1.025, 19.886], [5.821, 8.941, 18.05], [2.328, 0.83, 23.158], [2.413, 10.307, 19.472], [9.27, 5.288, 14.681], [4.077, 7.229, 23.59], [4.077, 10.036, 23.53], [7.576, 10.038, 23.538], [7.579, 1.979, 23.589], [4.078, 4.786, 23.536], [4.915, 0.032, 14.406], [5.681, 6.436, 17.697], [10.291, 2.46, 13.983], [9.318, 4.833, 21.582], [5.889, 1.18, 17.947], [9.326, 7.554, 21.774], [9.327, 0.832, 23.16], [5.826, 10.081, 21.577], [5.895, 3.674, 17.997], [2.203, 8.906, 17.931], [5.794, 10.352, 19.518], [0.514, 6.189, 19.758], [2.328, 6.08, 23.163], [1.275, 3.931, 15.636], [2.28, 6.392, 17.957], [9.317, 10.081, 21.576], [7.574, 8.922, 19.912], [7.576, 4.788, 23.544], [5.827, 4.832, 21.581], [5.829, 0.831, 23.162], [7.553, 0.935, 19.877], [5.794, 5.071, 19.411], [4.021, 8.921, 19.866], [4.077, 1.977, 23.588], [0.578, 3.417, 22.062], [0.426, 2.362, 18.083], [2.326, 4.978, 19.45], [2.325, 4.828, 21.58], [7.607, 3.692, 19.96], [4.08, 8.666, 22.059], [2.328, 2.302, 21.771], [5.828, 7.554, 21.777], [2.325, 10.077, 21.575], [3.96, 7.656, 18.178], [9.365, 4.959, 19.457], [0.575, 10.036, 23.528], [0.578, 7.229, 23.588], [0.656, 0.91, 19.436], [0.806, 1.222, 16.457], [0.578, 8.666, 22.058], [0.578, 8.932, 19.941], [7.578, 3.422, 22.065], [9.307, 10.242, 19.444], [7.579, 7.23, 23.591], [4.078, 3.417, 22.062], [0.493, 3.657, 19.891], [7.539, 2.319, 18.439], [0.579, 1.977, 23.587], [9.326, 6.083, 23.166], [5.83, 2.304, 21.776], [4.088, 6.176, 19.644], [7.42, 7.768, 18.191], [5.829, 6.082, 23.166], [9.328, 2.305, 21.774], [0.576, 4.787, 23.533], [4.035, 5.071, 15.251], [4.166, 2.375, 18.246], [4.109, 3.709, 19.893], [2.328, 7.551, 21.773], [4.096, 8.131, 16.144], [7.577, 8.671, 22.062], [3.316, 10.348, 15.874], [7.637, 6.168, 19.372], [3.037, 3.675, 15.294], [9.253, 3.58, 17.945], [7.69, 7.206, 16.064], [9.277, 6.513, 15.953], [3.831, 2.356, 16.058], [9.115, 10.176, 11.544], [9.304, 8.695, 18.045], [0.23, 2.181, 11.119], [2.133, 1.557, 11.988], [9.786, 6.136, 17.567], [0.491, 1.054, 14.792], [9.112, 1.104, 17.956], [2.283, 3.429, 18.111], [2.071, 0.703, 14.1], [2.997, 0.767, 17.813], [4.836, 1.511, 12.061], [5.431, 6.639, 15.456], [0.193, 4.233, 14.218], [9.863, 7.924, 12.823], [8.535, 6.181, 12.226]]}, "run_times": ["melt and quench of 2 cells with the learned potential PET-MAD, 64 runs (166 atoms): 2,104 to 4,694 s each on 4 vCPUs (AMD EPYC, Intel Xeon).", "r²SCAN relaxation in VASP, 128 runs (166 atoms): 551 to 18,823 s each on 16 vCPUs (AMD EPYC, Intel Xeon).", "HSE06 single point in VASP, 4 runs (166 atoms): 1,430 to 2,333 s each on 16 vCPUs (AMD EPYC, Intel Xeon)."]}